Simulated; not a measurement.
{"formula": "Ca2MgIr3Ga4", "space_group": "P-4m2", "property": "Bader charges", "method": {"name": "r²SCAN, with Bader's analysis of the density", "program": "our DFT code", "known_error": "In our tests on over 100 crystals, our DFT code's and VASP's mean charges of an element differed by 0.01 e in the median, and by about 0.3 e at most, in perchlorates, where our DFT code's match a calculation with all the electrons."}, "notes": ["Sites are numbered by element in the order of the structure's list, and are given only where an element's atoms differ by 0.05 e or more.", "A Bader charge is not an oxidation state: in a salt it's usually smaller, and in an alloy it also counts how the atoms share the space.", "Our own script averages the atoms' charges, and gives any maximum of the density on a bond between two like atoms of a non-metal or metalloid to those atoms.", "Electrons between the atoms, as in an electride, count as an atom's unless the density has a maximum there.", "The values leave out spin–orbit coupling."], "values": {"mean_charges_e": {"Ca": 1.43, "Mg": 1.54, "Ir": -1.61, "Ga": 0.11}, "charges_of_unlike_sites_e": {"Ir1": -1.76, "Ir2": -1.54, "Ga1": 0.52, "Ga2": 0.52, "Ga3": -0.3}, "mean_basin_volumes_Å3": {"Ca": 13.4, "Mg": 6.2, "Ir": 28.1, "Ga": 17.3}}, "structure": {"cell": {"a": 4.107, "c": 11.064}, "sites": [["Ca", "2g", 0, 0.5, 0.2653], ["Mg", "1a", 0, 0, 0], ["Ir", "1b", 0.5, 0.5, 0], ["Ir", "2g", 0, 0.5, 0.6316], ["Ga", "1c", 0.5, 0.5, 0.5], ["Ga", "1d", 0, 0, 0.5], ["Ga", "2g", 0, 0.5, 0.8548]], "relaxed_in": "r²SCAN", "starting_structure": "a calculated one from the Alexandria database"}, "ground_state": {"method": "r²SCAN", "program": "our DFT code", "energy_above_hull_meV_per_atom": 62, "magnetic_order": "none"}, "run_times": {"this_property": ["Our DFT code, r²SCAN single point with Bader charges (10 atoms, 432 k-points): 31 s on 4 vCPUs (AMD EPYC)."]}}